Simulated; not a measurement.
{"formula": "Ag2CuInS4", "space_group": "I-4", "property": "band gap", "method": {"name": "HSE06, without phonons or spin–orbit coupling", "program": "dft", "known_error": "In our tests HSE06 closed several narrow gaps, of up to 0.3 eV, and an optical one of 0.75 eV. A zero can also be false where the real crystal has a lower symmetry."}, "notes": ["The calculation keeps the crystal's symmetry, so it could miss a gap that needs orbitals or charges to order, or atoms to pair."], "values": {"band_gap_eV": 0.0, "band_gap_with_spin_orbit_eV": null}, "structure": {"cell": {"a": 5.711, "c": 10.783}, "sites": [["Ag", "2a", 0, 0, 0], ["Ag", "2c", 0, 0.5, 0.25], ["Cu", "2b", 0, 0, 0.5], ["In", "2d", 0, 0.5, 0.75], ["S", "8g", 0.2314, 0.2324, 0.6163]], "relaxed_in": "r²SCAN", "starting_structure": "a calculated one from the Alexandria database"}, "ground_state": {"method": "r²SCAN", "program": "dft", "energy_above_hull_meV_per_atom": 78, "band_gap_eV": 0.0, "magnetic_order": "none"}, "notes_on_the_results": {"notes": ["HSE06 with spin–orbit coupling wasn't run, since so plain a metal would have no gap with it either."]}, "run_times": {"this_property": ["HSE06 single point with band energies (8 atoms, 5×5×5 k-mesh, bands at 9 k-points): 32 s on 16 vCPUs (AMD EPYC).", "HSE06 single point (8 atoms, 5×5×5 k-mesh): 23 s on 16 vCPUs (AMD EPYC).", "Together these used 15 vCPU-minutes."]}}